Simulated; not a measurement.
{"formula": "C6H12CaO14P2", "space_group": "P-1", "property": "Seebeck coefficient against doping and temperature", "of": {"carriers": "electrons"}, "method": {"name": "Boltzmann equation at a constant relaxation time, on HSE06's bands with spin–orbit coupling, as our own script fitted them to its levels and r²SCAN's", "program": "The DFT code and BoltzTraP2 26.3.1", "known_error": "In our only tests with gaps over 1 eV in r²SCAN, on three oxides and TiCoSb, whose gaps reach 2.2 eV, it fell short of all 14 measured coefficients, typically by a third. Our checks add no k-points between the lines that a note describes, so a value can occasionally be off by several times what they show, above all where many bands cross near an edge, as in a supercell."}, "notes": ["Each mass is that of one parabolic band with as many electrons and the same conductivity or Seebeck coefficient.", "While one sign of carrier conducts, the coefficient depends on how the relaxation time changes with energy, and not on its length. The second set of values has scattering in proportion to the density of states, which in doped crystals missed measurements by more, nearly always falling short, and sometimes had the wrong sign.", "The highest power factor is sought among the dopings of 10¹⁷ to 10²¹ per cm³ that give the coefficient the carriers' own sign, and leave the Fermi level within 0.5 eV of the gap.", "Doping only moves the Fermi level in the static crystal's bands, which is crude at 10²¹ per cm³. Phonon drag and polarons are left out, and whether the crystal can be so doped or so heated isn't calculated.", "The remaining notes are on the crystal's structure and ground state.", "The gap in r²SCAN+rVV10 is typically 20 to 30% too narrow, by our tests."], "caution": "Some of these results are doubtful; see the notes after them.", "values": {"net_doping_per_cm3": [1e+18, 1e+19, 1e+20, 1e+21], "seebeck_coefficient_microvolt_per_K": {"300 K": [-652, -453, -255, -69], "600 K": [-705, -507, -308, -109], "900 K": [-729, -531, -332, -128]}, "seebeck_coefficient_with_scattering_by_density_of_states_microvolt_per_K": {"300 K": [-645, -446, -249, -60], "600 K": [-694, -496, -297, -94], "900 K": [-717, -518, -319, -114]}, "seebeck_coefficient_by_axis_microvolt_per_K": {"best conducting": {"300 K": [-651, -453, -254, -69], "600 K": [-706, -507, -309, -111], "900 K": [-731, -532, -333, -131]}, "second": {"300 K": [-660, -461, -263, -71], "600 K": [-706, -508, -309, -103], "900 K": [-724, -526, -326, -118]}, "third": {"300 K": [null, null, null, null], "600 K": [null, null, null, null], "900 K": [null, null, null, null]}}, "conductivity_over_relaxation_time_1e18_per_ohm_m_s": {"300 K": [0.0081, 0.081, 0.81, 7.4], "600 K": [0.0074, 0.074, 0.73, 6.6], "900 K": [0.0064, 0.064, 0.64, 5.6]}, "conductivity_over_relaxation_time_by_axis_1e18_per_ohm_m_s": {"best conducting": {"300 K": [0.019, 0.19, 1.9, 18], "600 K": [0.018, 0.18, 1.7, 16], "900 K": [0.015, 0.15, 1.5, 14]}, "second": {"300 K": [0.0047, 0.047, 0.47, 4.6], "600 K": [0.0044, 0.044, 0.44, 4.0], "900 K": [0.0038, 0.038, 0.38, 3.3]}, "third": {"300 K": [null, null, null, null], "600 K": [null, null, null, null], "900 K": [null, null, null, null]}}, "fermi_level_above_the_conduction_band_bottom_eV": {"300 K": [-0.14, -0.08, -0.02, 0.1], "600 K": [-0.32, -0.2, -0.08, 0.08], "900 K": [-0.52, -0.34, -0.16, 0.06]}, "conductivity_mass_in_electron_masses": {"300 K": [3.5, 3.5, 3.5, 3.8], "600 K": [3.8, 3.8, 3.8, 4.2], "900 K": [4.4, 4.4, 4.4, 5.0]}, "seebeck_mass_in_electron_masses": {"300 K": [3.4, 3.4, 3.3, 2.4], "600 K": [2.6, 2.6, 2.5, 2.0], "900 K": [2.1, 2.1, 2.0, 1.6]}, "highest_power_factor_over_relaxation_time_1e10_W_per_m_K2_s": {"300 K": 6.3, "600 K": 10, "900 K": 11}, "doping_at_that_power_factor_per_cm3": {"300 K": 3e+20, "600 K": 4e+20, "900 K": 5e+20}, "seebeck_coefficient_at_that_power_factor_microvolt_per_K": {"300 K": -174, "600 K": -182, "900 K": -190}, "gap_of_these_bands_eV": 4.73}, "structure": {"cell": {"a": 5.369, "b": 5.566, "c": 11.431, "alpha": 82.79, "beta": 86.62, "gamma": 85.11}, "sites": [["Ca", "1a", 0, 0, 0], ["H", "2i", 0.0229, 0.0551, 0.6044], ["H", "2i", 0.2432, 0.0128, 0.2893], ["H", "2i", 0.2581, 0.185, 0.7655], ["H", "2i", 0.4061, 0.802, 0.8154], ["H", "2i", 0.4495, 0.1596, 0.866], ["H", "2i", 0.4918, 0.7077, 0.4874], ["C", "2i", 0.0042, 0.6893, 0.6681], ["C", "2i", 0.0787, 0.077, 0.339], ["C", "2i", 0.2285, 0.6035, 0.5985], ["P", "2i", 0.2791, 0.4672, 0.1462], ["O", "2i", 0.0987, 0.5001, 0.2642], ["O", "2i", 0.1769, 0.2907, 0.0784], ["O", "2i", 0.2978, 0.7259, 0.0924], ["O", "2i", 0.2903, 0.3841, 0.5988], ["O", "2i", 0.3079, 0.0821, 0.837], ["O", "2i", 0.3481, 0.776, 0.5378], ["O", "2i", 0.4587, 0.6294, 0.8049]], "relaxed_in": "r²SCAN+rVV10", "starting_structure": "a measured one from the Crystallography Open Database"}, "ground_state": {"method": "r²SCAN+rVV10", "program": "dft", "energy_above_hull_meV_per_atom": 133, "magnetic_order": "none"}, "notes_on_the_results": {"notes": ["The bands are r²SCAN's, corrected by a fit to HSE06's own levels at 37 k-points. Near the edges the fit misses a point that is left out of it by about 2 meV, on average.", "The bands have a gap of 4.73 eV, against a gap of 3.74 eV in r²SCAN with spin–orbit coupling.", "Within 0.3 eV of their bottom, the conduction bands have minima at the zone-boundary point k = (0.5, 0, 0) (one valley). Here k is in the reciprocal axes of the conventional cell. Valleys with a barrier of under 15 meV between them count as one. Where two bands cross, the interpolation can make the crossing look like a valley.", "The sums count the calculated bands' states within 1.2 eV of the band edges, with BoltzTraP2's limit on the Fermi function's argument (fd._FD_XMAX) set to 60. For the second set, our script finds the mean squared velocity at each energy in bins of 0.005 meV, on up to eight randomly shifted k-meshes.", "BoltzTraP2 interpolated the bands from 948 k-points that symmetry leaves distinct, and misses further points near the edges by about 1 meV. The crystal's lattice planes lie up to 11.3 Å apart, so each k-point near a band edge was put on a line of 16 across the zone, at right angles to those planes. As a check, the sums were repeated with lines of half as many, and with a Fourier series that is smoother from one line to the next, each time with other random shifts. That changes the given tables of Seebeck coefficients and conductivities by 1% or less, with a coefficient's size taken as at least 86 μV/K and at most 500. The values along an axis are null wherever it conducts under 2% as well as the best, since the fit's errors of a few meV can exceed the bands' own dispersion along it.", "The values without an axis are for grains of all orientations side by side. In so low a symmetry the axes are the conductivity's principal ones, which are found anew at each doping and temperature. It can conduct under 5% as well along the third as it does at best, so the coefficient there is of little use.", "The remaining notes are on the crystal's structure and ground state.", "Its volume ends 7% smaller than in the measured structure from which it began. The calculation leaves out thermal and zero-point expansion."]}, "run_times": {"this_property": ["r²SCAN single point, 2 runs (35 atoms): 6 s (32 k-points) and 16 s (128 k-points) on 16 vCPUs (AMD EPYC).", "r²SCAN single point with band energies, 2 runs (35 atoms, 32 k-points): 11 s (bands at 44 k-points) and 21 s (bands at 134 k-points) on 16 vCPUs (AMD EPYC).", "r²SCAN+SOC single point with band energies, 5 runs (35 atoms, 32 k-points): from 20 s (bands at 7 k-points) to 57 s (bands at 68 k-points) on 16 vCPUs (AMD EPYC), summing to 3.2 min.", "Gaussian-process model of a hybrid's correction to the bands, 3 runs: 1 s each on 4 vCPUs (Intel Xeon), summing to 3 s.", "HSE06+SOC single point with band energies, 2 runs (35 atoms, 12 k-points, light settings): 94 s (bands at 18 k-points) and 3.8 min (bands at 12 k-points) on 16 vCPUs.", "r²SCAN+SOC single point with band energies, 8 runs (35 atoms, 32 k-points): from 73 s (bands at 99 k-points) to 3.2 min (bands at 98 k-points) on 16 vCPUs (Intel Xeon), summing to 18 min.", "BoltzTraP2, band interpolation and Boltzmann transport, 3 runs (35 atoms, 6 bands): from 11 s (476 irreducible k-points) to 33 s (948 irreducible k-points) on 4 vCPUs (AMD EPYC), summing to 65 s.", "BoltzTraP2, band interpolation and search for valleys (35 atoms, 6 bands, 168 irreducible k-points): 2 s on 4 vCPUs (AMD EPYC).", "Together these used 7.3 vCPU-hours."]}}